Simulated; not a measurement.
{"formula": "Hg0.371Zn0.629Te", "space_group": "F-43m", "property": "random alloy", "of": {"alloy": "Hg1-xZnxTe", "x": 0.629}, "method": {"name": "r²SCAN+rVV10 on a special quasirandom cell of 70 atoms, at 0 K and without the entropy of mixing; the gap is HSE06's without spin–orbit coupling, self-consistent on one k-point, plus what a dense mesh adds in the end members, and with degenerate band edges averaged", "program": "The DFT code, and icet 4.0 for the arrangement", "known_error": "In our tests on 14 alloys of tetrahedral semiconductors, the gap (with spin–orbit coupling, where that was calculated) was on average 0.2 eV narrower than the measured one (mostly at low temperature); outside the nitrides the bowing was on average 0.1 eV off, and usually too small; and six alloys' interaction parameters lay on average 0.03 eV from those fitted to phase diagrams, usually above."}, "notes": ["The gap with spin–orbit coupling is HSE06's, less the 0.26 eV that the coupling takes from the end members' gaps in r²SCAN+rVV10, in proportion.", "HgTe's gap counts as negative, since its bands are inverted.", "The distances are means over each shared site's 4 nearest atoms.", "The formation energy is relative to hcp Zn, solid Hg and trigonal Te.", "Our list of phases has no other structure of this formula, so none was compared."], "values": {"band_gap_eV": 1.31, "band_gap_with_spin_orbit_eV": 1.05, "gap_type": "direct", "valence_top_at": "Γ", "conduction_bottom_at": "Γ", "bowing_at_this_x_eV": 0.51, "end_members_gaps_in_this_structure_eV": {"HgTe": -0.09, "ZnTe": 2.32}, "mixing_energy_meV_per_atom": 8.5, "interaction_parameter_eV_per_shared_site": 0.073, "formation_energy_eV_per_atom": -0.387, "density_g_per_cm3": 6.65, "volume_Å3_per_atom": 30.37, "volume_above_vegards_law_percent": -0.4, "mean_nearest_neighbour_distances_Å": {"Hg–Te": 2.81, "Zn–Te": 2.64}}, "structure": {"cell": {"a": 6.24}, "sites": [[{"Hg": 0.371, "Zn": 0.629}, "4a", 0, 0, 0], ["Te", "4c", 0.25, 0.25, 0.25]], "relaxed_in": "r²SCAN+rVV10", "starting_structure": "one between the relaxed HgTe and ZnTe, both begun in the structure of HgTe, which is a measured one from the Crystallography Open Database"}, "ground_state": {"method": "r²SCAN+rVV10", "program": "dft", "energy_above_hull_meV_per_atom": 8}, "notes_on_the_results": {"notes": ["The structure is the supercell's average, in HgTe's symmetry, and the atoms lie up to 0.25 Å from its sites. A learned potential took the relaxation's first steps, and DFT finished it."]}, "run_times": {"this_property": ["r²SCAN+rVV10 single point, 8 runs (2 atoms): from 4 s (9×9×9 k-mesh, light settings) to 38 s (9×9×9 k-mesh, spin-polarised, light settings) on 4 vCPUs (Intel Xeon), summing to 90 s.", "r²SCAN+rVV10 relaxation, 3 runs (2 atoms): from 5 s (6×6×6 k-mesh, 4 steps) to 98 s (11×11×11 k-mesh, 7 steps) on 4 vCPUs, summing to 1.9 min.", "r²SCAN+rVV10 relaxation (70 atoms, 2×2×2 k-mesh, 4 steps): 7.2 min on 16 vCPUs (AMD EPYC).", "r²SCAN+rVV10 single point with band energies, 7 runs (2 atoms): from 2 s (6×6×6 k-mesh, bands at 45 k-points) to 19 s (9×9×9 k-mesh, bands at 108 k-points) on 4 vCPUs, summing to 49 s.", "r²SCAN+rVV10 single point with band energies (70 atoms, 1 k-point, bands at 5 k-points): 2.9 min on 16 vCPUs (AMD EPYC).", "r²SCAN+rVV10 single point with density of states (2 atoms, 2,000 k-points): 17 s on 4 vCPUs (Intel Xeon).", "r²SCAN+rVV10+SOC single point with density of states (2 atoms, 2,000 k-points): 9 s on 16 vCPUs (Intel Xeon).", "r²SCAN+rVV10+SOC single point with band energies, 3 runs (2 atoms): from 12 s (35 k-points, bands at 5 k-points) to 50 s (2,000 k-points, bands at 8 k-points) on 4 vCPUs (Intel Xeon), summing to 76 s.", "The learned potential PET-MAD, first guess at the structure, which DFT may not use (2 atoms): 9 s on 4 vCPUs (Intel Xeon).", "The learned potential PET-MAD, relaxations of the shaken end members, with the choice of their supercell (70 atoms): 25 s on 4 vCPUs (Intel Xeon).", "HSE06 single point with band energies, 4 runs (2 atoms, bands at 5 k-points): from 8 s (35 k-points) to 25 s (6×6×6 k-mesh) on 16 vCPUs (AMD EPYC), summing to 58 s.", "icet and the learned potential PET-MAD, search for a special quasirandom structure, and its relaxation to start DFT from (70 atoms): 17 s on 4 vCPUs (AMD EPYC).", "HSE06 single point with unfolded bands (70 atoms, 1 k-point, bands at 2 k-points): 20 min on 32 vCPUs (Intel Xeon).", "Together these used 14 vCPU-hours.", "Of these, the runs added for a random alloy's supercell used 14 vCPU-hours.", "Its runs, timed or not, include those on its pure end members."]}}